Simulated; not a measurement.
{"formula": "Fr2AmO2F4", "space_group": "C2/m", "property": "effective masses", "method": {"name": "r²SCAN without spin–orbit coupling or phonons, as the bare bands' conductivity masses, averaged over each edge's carriers at 300 K", "program": "The DFT code and BoltzTraP2 26.3.1"}, "notes": ["A carrier's mass is the harmonic mean over directions.", "The distance to the next band is the least at one k-point, among the states within 0.1 eV of the edge.", "A density-of-states mass is that of one band with both spins which would hold as many carriers.", "The moments are held in their order, which a real crystal may have lost at 300 K. Another order, even of nearly the same energy, can halve or double a heavy mass.", "Values are capped at 50 mₑ. A heavier mass is only rough, and the interpolation's noise can make it far too light.", "In reality an actinide's 5f bands are much changed by spin–orbit coupling and by correlation, which are left out, so the figures for any edge that is made of them are only a rough guide.", "Coordinates of k are in the reciprocal axes of the conventional cell.", "The remaining notes are on the crystal's structure and ground state.", "Nearly all the compounds of Am and Fr from which the hull is built are copies of like elements' compounds, so a missing competing phase is likelier than usual.", "A partly filled 5f shell has several states in r²SCAN, and a calculation can end in one that is up to 0.1 eV per atom above the lowest, with another gap and another ranking of the magnetic orders. In our tests against measurement, r²SCAN bound trivalent americium too weakly, by about 0.8 eV for each Am atom, and tetravalent by 0.4. So it can make americium divalent where it really isn't.", "The ground state's moments on americium are the spins alone, without the orbital moments that spin–orbit coupling brings. In trivalent americium, the usual kind, the orbital moment cancels the spin, so americium may really have no moment.", "r²SCAN puts the filled 5f levels of americium too high and the empty ones too low, so the real gap may be much wider than r²SCAN's, as it was by 1.5 to 2 eV in our tests of three dioxides.", "With spin–orbit coupling a gap in r²SCAN is usually too narrow, so it needn't be nearer the real one than the gap without.", "r²SCAN can choose the wrong magnetic order, or give one to a crystal that really has none."], "caution": "Some of these results are doubtful; see the notes after them.", "values": {"electron_mass_mₑ": "over 50", "electron_masses_by_direction_mₑ": {"at 3° from c": "over 50", "at 3° from the normal to the bc plane": "over 50", "along b": "over 50"}, "electron_density_of_states_mass_mₑ": 16, "effective_density_of_conduction_states_at_300_K_per_cm3": 1.7e+21, "conduction_bottom_at": "zone-boundary point k = (0, 0, 0.5)", "distance_to_the_next_conduction_band_of_its_spin_eV": 0.39, "distance_to_the_conduction_bottom_of_the_other_spin_eV": 0.91, "hole_mass_mₑ": 35, "hole_masses_by_direction_mₑ": {"along b": 16, "at 5° from c": 47, "at 5° from the normal to the bc plane": "over 50"}, "hole_density_of_states_mass_mₑ": 14, "effective_density_of_valence_states_at_300_K_per_cm3": 1.3e+21, "valence_top_at": "zone-boundary point k = (1, 0, −0.5)", "distance_to_the_next_valence_band_of_its_spin_eV": 0.09, "distance_to_the_valence_top_of_the_other_spin_eV": 0.56}, "structure": {"cell": {"a": 11.177, "b": 6.861, "c": 5, "beta": 90.37}, "sites": [["Fr", "4i", 0.3411, 0, 0.7019], ["Am", "2a", 0, 0, 0], ["O", "4i", 0.1189, 0, 0.2314], ["F", "8j", 0.089, 0.2429, 0.7911]], "relaxed_in": "r²SCAN", "starting_structure": "a guess, made by putting other elements into another crystal's structure, with its cell estimated from like compounds, by learned potentials and a fit to DFT's volumes"}, "ground_state": {"method": "r²SCAN", "program": "dft", "energy_above_hull_meV_per_atom": 0, "magnetic_order": "ferromagnetic", "kind_of_order_is_decided_in_this_method": false}, "notes_on_the_results": {"notes": ["Electrons, whose edge lies at the zone-boundary point k = (0, 0, 0.5): 52 mₑ at 3° from c, 82 at 3° from the normal to the bc plane and 190 along b, with a harmonic mean of 82. Their density-of-states mass, that of one band with both spins which would hold as many carriers as all their valleys do, is 16.5 mₑ. At the edge's own wavevector, the next band of its spin lies 0.59 eV higher. Among the states within 0.1 eV of the edge, that vertical distance falls to about 0.39 eV. The other spin's edge lies about 0.91 eV higher.", "Holes, whose edge lies at the zone-boundary point k = (1, 0, −0.5): 16.4 mₑ along b, 46.8 at 5° from c and 420 at 5° from the normal to the bc plane, with a harmonic mean of 35.4. Their density-of-states mass, that of one band with both spins which would hold as many carriers as all their valleys do, is 13.8 mₑ. At the edge's own wavevector, the next band of its spin lies 0.15 eV lower. Among the states within 0.1 eV of the edge, that vertical distance falls to about 0.09 eV. The other spin's edge lies about 0.56 eV lower.", "The gap of these bands, 1.78 eV, is well under HSE06's, 3.72, so their edges may be other states than the real ones, or have other shapes.", "The remaining notes are on the crystal's structure and ground state.", "The magnetic order is undecided, since the lowest states are too close to rank with confidence."], "on_the_method": {"known_error": "We have no test on magnets or on bands as narrow as its electrons' and holes', whose masses depend strongly on the functional, and whose real carriers often hop as small polarons."}}, "run_times": {"this_property": ["r²SCAN single point with band energies, 4 runs (9 atoms, 240 k-points, spin-polarised): from 43 s (bands at 101 k-points) to 79 s (bands at 320 k-points) on 16 vCPUs (Intel Xeon), summing to 3.8 min.", "BoltzTraP2, band interpolation and Boltzmann transport (9 atoms, 5 bands, 147 irreducible k-points): 3 s on 4 vCPUs (AMD EPYC).", "Together these used 61 vCPU-minutes."]}}